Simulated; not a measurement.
{"material": "amorphous Si₉₁Mg₉ oxynitride with 41% N", "family": "silicate glasses and oxynitrides", "design": {"base": "Si", "second": "Mg", "second_percent": 9, "third": null, "third_percent": 0, "fourth": null, "fourth_percent": 0, "nitrogen": 41}, "nominal_atomic_percent": {"Mg": 3.48, "N": 25.14, "O": 36.18, "Si": 35.2}, "method": "One cell of this glass, which learned potentials quenched from the melt and DFT then relaxed. One cell's values scatter about the glass's. Springs kept the hot anions from pairing. So fast a quench leaves more disorder than a real glass has, and the composition may really crystallise or unmix. VASP then calculated the cells in r²SCAN+rVV10 at one k-point, without spin. A cell counts as relaxed if no force is over 0.15 eV/Å. A learned potential proposes how the ions follow a strain or a field, and directions in which it slides are pinned. That can leave one cell's modulus a fifth too high. The moduli are Voigt's averages, an upper bound. Neighbours are counted within 1.32 times the cation's usual distance to its three nearest anions, and their means are over the cations. The mean bond length averages each kind of bond's median. The formation energy is from the elements' crystals and molecules, whose runs had their own cutoff and k-meshes, with no correction. The electrons' responses are plain r²SCAN's. The spectrum is of independent electrons on a finer mesh, with the empty bands raised by HSE06's shift. Tauc's line is fitted where α is 30,000 to 200,000 per cm, and no gap is given where it ends well below the cells' lowest transitions. The index is at 633 nm, from ε∞ in a finite field, with that spectrum's dispersion.", "check_against_measurements": {"summary": "Against measurements on dense films and bulk glasses of oxides and oxynitrides, this method's mean error, and its root-mean-square error in a change, were: density 1% low and 5% (45 cases); Young's modulus 18% low and 21% (29 cases); index 1% high and 3% (34 cases); dielectric constant κ 3% low and 37% (76 cases); Tauc gap 13% low and 23% (31 cases, and 1 with no value). Over amorphous materials of all sorts, they were 1% high and 2% for 50 bond lengths, and 1% high and 13% for 53 coordination numbers. No formation energy or thermal conductivity was compared.", "properties": {"density": {"bar": "met", "least_change_taken_as_resolved": "12%"}, "Young's modulus": {"bar": "missed, with an error in a change of 21% (23% among films), against a bar of 11% and 64% for predicting no change", "least_change_taken_as_resolved": "26%"}, "refractive index": {"bar": "missed, with an error in a change of 4.1% among films, against a bar of 3.5% and 19% for predicting no change", "least_change_taken_as_resolved": "7%"}, "dielectric constant κ": {"bar": "missed, with an error in a change of 37% (45% among films), against a bar of 15% and 90% for predicting no change", "least_change_taken_as_resolved": "45%"}, "Tauc gap": {"bar": "missed, with an error in a change of 23%, against a bar of 9% and 39% for predicting no change", "least_change_taken_as_resolved": "26%"}, "mean bond length": {"bar": "missed, with an error in a change of 2.7% among films, against a bar of 2% and 22% for predicting no change", "least_change_taken_as_resolved": "4%"}, "mean coordination number": {"bar": "missed, with an error in a change of 13% (15% among films), against a bar of 10% and 69% for predicting no change", "least_change_taken_as_resolved": "17%"}}}, "atoms_in_the_cell": {"Mg": 3, "N": 24, "O": 35, "Si": 34}, "density_g_per_cm3": 2.807, "youngs_modulus_gpa": 159.498, "mean_coordination": 4.054, "mean_bond_length_angstrom": 1.722, "formation_energy_ev_per_atom": -2.114, "static_dielectric_constant": 6.417, "refractive_index": 1.746, "tauc_gap_ev": 5.302, "bulk_modulus_gpa": 111.773, "shear_modulus_gpa": 63.184, "electronic_dielectric_constant": 2.992, "hse06_gap_between_levels_at_gamma_ev": 4.701, "failures": [], "structure_from_the_learned_potential": {"cubic_cell_side_angstrom": 10.449, "positions_angstrom": {"Mg": [[6.567, 4.297, 0.32], [3.801, 4.851, 2.357], [9.29, 5.357, 9.883]], "N": [[7.7, 6.096, 0.725], [4.885, 10.174, 6.291], [9.468, 9.387, 7.615], [3.668, 9.246, 9.462], [0.741, 3.365, 2.678], [0.882, 5.306, 9.541], [3.507, 6.952, 5.265], [2.39, 3.338, 8.413], [5.315, 8.703, 4.017], [0.722, 6.344, 4.314], [9.38, 6.613, 8.014], [6.232, 7.367, 6.081], [2.775, 9.828, 4.753], [5.262, 3.882, 9.23], [1.634, 0.597, 2.152], [5.017, 4.735, 6.525], [7.204, 10.127, 6.188], [9.429, 5.014, 2.785], [3.402, 2.113, 6.023], [8.788, 8.17, 5.155], [6.049, 2.436, 6.807], [2.771, 0.406, 7.74], [0.283, 9.122, 3.644], [7.9, 8.765, 9.899]], "O": [[3.845, 1.663, 9.94], [1.621, 5.81, 1.715], [5.961, 1.187, 2.851], [10.108, 4.168, 7.467], [10.104, 9.654, 1.066], [5.255, 3.254, 4.292], [5.431, 3.648, 1.786], [1.331, 1.563, 4.46], [5.663, 7.26, 9.85], [3.415, 2.415, 2.801], [3.114, 6.757, 10.253], [8.36, 3.52, 10.201], [6.467, 8.32, 1.642], [1.855, 5.312, 6.699], [3.101, 4.215, 0.399], [8.376, 5.513, 5.652], [5.785, 0.456, 8.602], [0.713, 8.015, 6.213], [4.742, 6.46, 2.551], [9.161, 7.63, 2.306], [0.719, 1.912, 6.879], [7.199, 6.614, 3.555], [7.492, 1.218, 0.749], [10.123, 1.761, 0.543], [1.301, 0.182, 9.833], [9.668, 3.057, 4.87], [2.771, 8.44, 2.823], [7.523, 4.632, 7.896], [4.153, 7.043, 7.827], [8.341, 2.403, 2.813], [1.214, 8.286, 8.626], [8.608, 0.992, 8.973], [9.575, 0.476, 5.384], [2.47, 4.789, 3.969], [8.249, 10.184, 2.862]], "Si": [[7.646, 6.886, 5.226], [3.723, 3.309, 9.591], [4.177, 7.57, 9.361], [3.39, 0.348, 5.978], [2.139, 5.88, 5.191], [2.074, 9.609, 8.874], [7.508, 1.084, 2.349], [9.542, 3.383, 3.248], [8.89, 5.251, 7.198], [1.174, 4.597, 8.047], [4.232, 0.359, 9.048], [6.044, 3.949, 7.759], [9.482, 9.186, 2.481], [5.823, 7.532, 2.874], [8.548, 9.82, 8.944], [0.045, 1.784, 5.422], [8.812, 9.683, 6.067], [0.875, 5.138, 3.019], [5.953, 9.056, 5.582], [2.263, 2.073, 7.333], [10.365, 7.9, 7.665], [8.393, 6.216, 2.268], [0.614, 0.476, 0.798], [3.628, 8.351, 4.231], [0.019, 7.823, 4.744], [4.798, 3.152, 5.818], [5.058, 2.536, 2.86], [7.001, 7.643, 0.235], [6.106, 0.746, 6.999], [1.82, 9.728, 3.295], [8.648, 1.962, 10.312], [2.09, 5.559, 0.17], [1.825, 2.101, 2.996], [4.739, 6.451, 6.429]]}}, "structure_relaxed_by_dft": {"cubic_cell_side_angstrom": 10.441, "positions_angstrom": {"Mg": [[6.565, 4.3, 0.319], [3.79, 4.844, 2.351], [9.277, 5.361, 9.865]], "N": [[7.691, 6.093, 0.724], [4.893, 10.201, 6.254], [9.483, 9.378, 7.613], [3.668, 9.236, 9.47], [0.733, 3.363, 2.681], [0.878, 5.302, 9.527], [3.498, 6.946, 5.255], [2.388, 3.331, 8.421], [5.316, 8.693, 4.017], [0.718, 6.337, 4.304], [9.378, 6.605, 7.995], [6.224, 7.363, 6.081], [2.776, 9.818, 4.742], [5.254, 3.892, 9.236], [1.639, 0.6, 2.144], [5.004, 4.738, 6.53], [7.21, 10.108, 6.212], [9.413, 5.007, 2.788], [3.401, 2.116, 6.03], [8.781, 8.16, 5.157], [6.046, 2.448, 6.805], [2.768, 0.395, 7.734], [0.282, 9.119, 3.64], [7.918, 8.757, 9.901]], "O": [[3.842, 1.664, 9.939], [1.607, 5.817, 1.709], [5.947, 1.177, 2.849], [10.093, 4.158, 7.46], [10.11, 9.638, 1.062], [5.262, 3.253, 4.291], [5.432, 3.65, 1.784], [1.33, 1.559, 4.454], [5.669, 7.265, 9.827], [3.413, 2.418, 2.802], [3.126, 6.735, 10.248], [8.351, 3.526, 10.189], [6.459, 8.309, 1.637], [1.856, 5.283, 6.677], [3.084, 4.204, 0.417], [8.355, 5.495, 5.643], [5.777, 0.461, 8.593], [0.721, 8.011, 6.203], [4.731, 6.45, 2.558], [9.158, 7.616, 2.317], [0.721, 1.904, 6.88], [7.19, 6.608, 3.554], [7.486, 1.224, 0.749], [10.113, 1.762, 0.542], [1.296, 0.185, 9.813], [9.665, 3.06, 4.88], [2.766, 8.431, 2.808], [7.509, 4.648, 7.903], [4.134, 7.057, 7.816], [8.333, 2.383, 2.834], [1.227, 8.267, 8.624], [8.592, 0.997, 8.96], [9.573, 0.472, 5.375], [2.471, 4.784, 3.953], [8.233, 10.16, 2.852]], "Si": [[7.638, 6.879, 5.232], [3.719, 3.311, 9.594], [4.175, 7.565, 9.357], [3.383, 0.352, 5.967], [2.135, 5.871, 5.176], [2.078, 9.596, 8.87], [7.496, 1.074, 2.35], [9.528, 3.38, 3.256], [8.878, 5.242, 7.189], [1.168, 4.591, 8.036], [4.233, 0.355, 9.057], [6.034, 3.955, 7.765], [9.479, 9.173, 2.475], [5.817, 7.523, 2.873], [8.548, 9.811, 8.929], [0.048, 1.782, 5.422], [8.818, 9.673, 6.067], [0.864, 5.131, 3.01], [5.952, 9.056, 5.583], [2.262, 2.07, 7.338], [10.371, 7.888, 7.659], [8.383, 6.208, 2.266], [0.618, 0.476, 0.792], [3.628, 8.34, 4.217], [0.021, 7.816, 4.736], [4.792, 3.16, 5.816], [5.056, 2.538, 2.859], [7.003, 7.639, 0.228], [6.11, 0.756, 6.992], [1.818, 9.723, 3.287], [8.641, 1.968, 10.3], [2.081, 5.554, 0.171], [1.822, 2.102, 2.99], [4.726, 6.453, 6.423]]}}, "run_times": ["melt and quench on the learned potential PET-MAD-S 1.6 (with VASP's single points, to correct its pressure), 6 runs (96 to 103 atoms): 7,192 to 8,118 s each on 4 vCPUs (AMD EPYC).", "r²SCAN+rVV10 relaxation in VASP, 6 runs (96 to 103 atoms): 232 to 325 s each on 16 vCPUs (AMD EPYC, Intel Xeon).", "r²SCAN response to a field in VASP, 4 runs (96 to 103 atoms): 570 to 1,436 s each on 16 vCPUs (AMD EPYC, Intel Xeon).", "r²SCAN response to a field in VASP (again, by damped steps, as the Born charges had missed their sum rule) (103 atoms): 1,946 s on 16 vCPUs (AMD EPYC).", "r²SCAN+rVV10 force constants in VASP, 4 runs (96 to 103 atoms): 474 to 603 s each on 16 vCPUs (AMD EPYC).", "r²SCAN+rVV10 elastic constants in VASP, 6 runs (96 to 103 atoms): 573 to 889 s each on 16 vCPUs (AMD EPYC, Intel Xeon).", "HSE06 levels in VASP, 4 runs (96 to 103 atoms): 92 to 165 s each on 16 vCPUs (AMD EPYC, Intel Xeon).", "r²SCAN optical spectrum in VASP, 4 runs (96 to 103 atoms): 369 to 601 s each on 16 vCPUs (AMD EPYC, Intel Xeon)."]}